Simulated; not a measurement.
{"film": "amorphous In–Ga–Zn oxide (In:Ga:Zn = 2:1:2)", "defect": "one added H", "method": "Plane-wave PAW DFT in VASP 6.6.1, with the potentials In_d, Ga_d_GW, Zn, O and H, at 450 eV, in a periodic amorphous cell of about 72 metal atoms, made self-consistent at the one k-point (¼, ¼, ¼). Each run begins with a rough one in PBEsol, which in a charged cell gives a BRMIX warning, as it starts from neutral atoms. Every run is a single point at a structure that r²SCAN relaxed in our DFT code, in a cell that a learned potential had quenched. A defect's structure is a minimum from a search about one site. It needn't be the lowest there, nor its charge the stable one. The cell has one defect for about 100 O, and a uniform background cancels any charge. Its O are matched to the perfect film's by the least movement, which also names any vacant site, and a distance from the defect is from the nearest of that site and its H. r²SCAN and LAK are meta-GGAs, and HSE06 is a screened hybrid. A shift is a core electron's binding energy, as XPS sees it, less its element's mean in the perfect cell. An initial-state shift has no hole, and is that of the depth of r²SCAN's 1s level, for the metals too. A shift with the hole comes from the cost in total energy of taking an electron from one atom's O 1s, In 3d, Ga 2p or Zn 2p shell and out of the cell, while the valence electrons relax, without spin, and the atoms and the other core electrons are held. That cost less the 1s level's depth is set against its mean over eight O, or two atoms of that metal, drawn at random from the perfect cell, and the difference is added to the initial-state shift. A defect's cell is aligned with the perfect one on the levels of the half of the atoms that lie furthest from the defect. The atoms described are any hydroxyl's O, the nearest metal to any H on metal and, where electrons are trapped, the nearby metal or pair of metals whose spheres gain most s electrons in r²SCAN. Beside an H, those must also match the metals that hold the electrons in our DFT code. If that leaves no O or no metal, the most changed one is added, which is that within 4 Å whose 1s level the defect moves most, up or down. In, Ga and Zn count as bonded to O within 2.65, 2.35 and 2.5 Å, and to H within 2.45, 2.2 and 2.25, and H to O within 1.3.", "film's_making": "The film is modelled by 7 cubic, periodic and stoichiometric cells of 161 atoms, with no surface and no hydrogen of their own. A learned potential cooled each from a melt, at 10 K/ps from 1,900 to 700 K, at no pressure. 1 more of this film's cells was dropped for beginning to crystallise. r²SCAN relaxed the cells to zero pressure, though a cube keeps a shear stress of about 1 GPa, and aged them: it put a vacancy (neutral, and +2) or a proton at each O, or a hydride beside each metal atom, relaxed, undid that and relaxed again, and kept any form that was over 0.04 eV lower with no O–O or metal–metal bond. A wider search can still find lower ones. A sputtered or ALD film isn't made so, and its structure may differ.", "known_errors": "An initial-state shift can have the wrong sign beside a defect: in our first 450 or so defects, r²SCAN's hole added 0.4 to 1.0 eV at a hydroxyl, and took 0.3 to 1.0 eV from a metal with trapped electrons, 0.2 ± 0.1 from a hydride's metal and 0.1 ± 0.2 from an O beside a vacancy. Beside a charged defect that was alone, with no free carriers, the shifts would be roughly 0.2 eV higher for each positive charge and lower for each negative one, which can be 100% of them, and that isn't added. The few drawn atoms leave the zero of the shifts with a hole unsure by about 0.04 eV, or 8% of a shift of 0.5 eV. In five defects' cells, a cutoff of 600 eV or four k-points moved r²SCAN's shifts by at most 0.01 eV, or 2% of their mean size. Between gases, such shifts were within about 5% of those of PySCF with all electrons, though each metal had only two or three gases. No larger cell was tried, and no second code has repeated a film.", "lab_check": "Against hydroxyls' measured O 1s shifts in eight crystalline hydroxides and oxyhydroxides, r²SCAN's were 14% (0.16 eV) off on average, mostly too small, which passes our bar of 25%. LAK's and HSE06's were 12% off. In amorphous InGaZnO₄, ZnGa₂O₄ and ZnAl₂O₄, seven separations of O 1s from a metal's line, less the same in that metal's own oxide, were 92% (0.23 eV) off in r²SCAN, which misses that bar, though the sources themselves scatter by 0.1 to 0.3 eV. The shifts of metal–metal bonds in GaSe and InSe had the right sign and were 33% too small, but are too few for a test. No shift at a vacancy or a hydride was checked.", "series": "XPS shifts: added H atoms in amorphous In–Ga–Zn oxide (In:Ga:Zn = 2:1:2)", "cell": {"name": "cell 2, site 93", "atoms_with_no_defect": "In28 Ga14 Zn28 O91", "side_Å": 12.71, "film's_density_g/cm³": 6.03}, "charge": "−1", "hydrogen_is": "H on metal", "atoms_within_4_Å_of_the_defect_or_described_below,_by_their_numbers_in_this_cell,_xyz_in_Å": "H 161: 0.00 0.00 0.00; Zn 59: 0.94 1.24 -0.47; Ga 28: 0.03 -1.05 1.44; O 114: 1.91 -1.50 0.77; O 74: -0.71 -2.47 0.04; O 93: 0.34 0.60 2.53; O 148: -0.24 2.24 -1.83; O 133: -2.16 1.87 0.68; In 18: 1.14 -2.65 -0.93; O 129: -1.70 -0.98 2.32; O 94: 0.75 2.97 0.58; O 89: 2.32 1.04 -1.94; O 160: 0.62 -1.56 -2.81; O 145: -2.45 0.23 -2.30; Zn 44: 2.17 0.99 2.51; O 103: 3.25 0.94 0.82; In 17: -2.29 2.26 -1.36; In 6: -0.87 2.80 2.13; In 13: -3.16 0.41 1.77; Zn 63: -1.16 -0.78 -3.44; O 123: 0.54 -2.55 2.66; In 11: 3.90 -0.87 0.09", "about_this_form": ["This form came from a search for H on metal, which usually isn't the lowest at this charge: in r²SCAN a hydroxyl beside a metal–metal bond is often lower.", "The film doesn't go back once this defect is undone, so its changes include a lasting rearrangement."], "atoms": [{"line": "O 1s of atom 89", "is": "the most changed O within 4 Å", "neighbours_(and_how_many_O_each_metal_has)": "Zn at 2.02 Å (3 O), In at 2.19 Å (6 O), In at 2.22 Å (5 O), In at 2.24 Å (6 O)", "from_the_defect_Å": 3.19, "in_the_perfect_film": "Zn at 2.02 Å (4 O), In at 2.16 Å (6 O), In at 2.17 Å (5 O), In at 2.24 Å (6 O)", "moved_from_there_Å": 0.12, "initial-state_shift_in_r²SCAN_eV": 0.27, "of_which_the_change_from_the_perfect_film_eV": 0.27, "shift_with_the_hole_eV": {"r²SCAN": 0.09, "LAK": 0.11, "HSE06": 0.11}}, {"line": "Zn 2p of atom 59", "is": "the nearest metal to an H on metal", "neighbours": "O at 2.02, 2.03 and 2.06 Å; H at 1.63 Å; nearest metal Zn at 2.97 Å", "from_the_defect_Å": 1.63, "in_the_perfect_film": "O at 1.91, 2.02, 2.05 and 2.07 Å; nearest metal Zn at 3.00 Å", "moved_from_there_Å": 0.17, "initial-state_shift_in_r²SCAN_eV": 0.6, "of_which_the_change_from_the_perfect_film_eV": 0.7, "shift_with_the_hole_eV": {"r²SCAN": 0.35, "LAK": 0.34, "HSE06": 0.34}}], "other_atoms_within_4_Å": {"columns": "the atom (and its neighbours), its distance from the defect in Å, its initial-state shift in r²SCAN, and the change in that from the perfect film, in eV", "rows": ["Ga 28 (5 O and 1 H, was 5 O) 1.78 0.21 0.35", "O 114 (In3Ga, was InGaZn) 2.55 -0.33 0.00", "O 74 (In2GaZn) 2.57 -0.08 0.17", "O 93 (In2GaZn) 2.62 0.04 -0.04", "O 148 (In2Zn2) 2.90 -0.19 0.18", "O 133 (In3) 2.94 -0.31 0.07", "In 18 (6 O) 3.03 -0.13 0.07", "O 129 (In2GaZn) 3.04 -0.44 -0.13", "O 94 (InGaZn2) 3.11 0.37 0.13", "O 160 (In2Zn2) 3.27 0.23 0.17", "O 145 (In2Zn2) 3.37 0.12 0.03", "Zn 44 (4 O) 3.46 0.40 -0.01", "O 103 (InGaZn) 3.48 -0.21 -0.23", "In 17 (6 O) 3.50 -0.02 0.09", "In 6 (6 O) 3.63 -0.06 0.21", "In 13 (5 O) 3.64 0.04 0.06", "Zn 63 (4 O) 3.72 -0.12 0.14", "O 123 (In3Ga, was In2Ga) 3.73 -0.30 0.16", "In 11 (6 O, was 5 O) 4.00 -0.25 -0.34"]}, "initial-state_shifts_in_r²SCAN_of_the_cell's_91_O": {"mean_change_from_the_perfect_film_of_the_12_within_4_Å_eV": 0.06, "greatest_eV": {"here": 0.86, "at_the_same_sites_in_the_perfect_film": 0.9}, "number_over_+0.8_eV": {"here": 1, "at_the_same_sites_in_the_perfect_film": 1}}, "rough_addition_to_the_shifts_beside_the_defect_if_it_were_alone,_with_no_background_or_free_carriers,_as_a_point_charge_in_the_film's_calculated_static_permittivity_eV": -0.2, "mean_seconds_for_one_hole_on_16_vCPUs,_with_the_last_two_starting_from_r²SCAN's_orbitals": {"the start in PBEsol": 242, "r²SCAN": 410, "LAK": 552, "HSE06": 2748}, "run_times": ["r²SCAN ground state, with core levels and field gradients, in VASP, 2 runs (161 to 162 atoms): 614 to 639 s each on 16 vCPUs (AMD EPYC, Intel Xeon).", "single points with a core hole in r²SCAN, then LAK, then HSE06, in VASP, 2 runs (162 atoms): 3,419 to 4,487 s each on 16 vCPUs (AMD EPYC, Intel Xeon).", "LAK ground state, with core levels and field gradients, in VASP (162 atoms): 756 s on 16 vCPUs (AMD EPYC).", "HSE06 ground state, with core levels and field gradients, in VASP (162 atoms): 2,885 s on 16 vCPUs (AMD EPYC)."]}